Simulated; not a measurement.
{"formula": "CaCu2F8", "space_group": "I422", "property": "surface energy and band edges", "of": {"face": "(1 1 2)", "termination": "F, with 2 F at 1.01 Å beneath it as cut"}, "method": {"name": "r²SCAN on a slab, with HSE06 for the band edges that are marked so", "program": "dft", "known_error": "In our tests on ten faces, ionisation energies were on average 0.4 eV off in HSE06 and 0.8 in r²SCAN, and up to 1.1 and 1.7 too low (MgO), and seven faces' affinities 0.3 and 0.4 eV off on average, and up to 0.9 and 1.2; the surface energy is untested."}, "notes": ["The band edges are the crystal's own, and leave out the face's states in the gap.", "The cut isn't flat, but goes round some atoms.", "The cut breaks 8.4 Ca–F (2.35 Å) bonds per nm², for the two new faces together.", "The slab is bare and stoichiometric. A learned potential (PET-OMat) chose its cut and starting positions, from which r²SCAN relaxed it, with its middle held. A reconstruction may have been missed.", "The remaining notes are on the crystal's structure and ground state.", "In our tests on oxides and fluorides of Cu or Ag that is beyond divalent, the gap in r²SCAN was typically 45 to 65% narrower than HSE06's, which may itself be too wide."], "values": {"surface_energy_J_per_m2": 0.35, "ionisation_energy_eV": 9.5, "electron_affinity_eV": 7.74, "ionisation_energy_hse06_eV": 11.05, "electron_affinity_hse06_eV": 7.21, "gap_at_face_eV": 1.18, "filled_surface_states_above_valence_top_eV": 0.58, "tensile_surface_stress_averaged_over_directions_N_per_m": 0.1, "outer_atoms_move_out_from_slab_middle_A": {"F": -0.03}}, "structure": {"cell": {"a": 5.328, "c": 10.213}, "sites": [["Ca", "2a", 0, 0, 0], ["Cu", "4d", 0, 0.5, 0.25], ["F", "16k", 0.1607, 0.327, 0.8698]], "relaxed_in": "r²SCAN", "starting_structure": "a calculated one from the Open Quantum Materials Database", "slab": {"atoms": 66, "thickness_A": 18.2, "surface_cell": {"a": 6.35, "b": 7.54, "gamma": 90.0}}}, "ground_state": {"method": "r²SCAN", "program": "dft", "energy_above_hull_meV_per_atom": 75, "magnetic_order": "none"}, "notes_on_the_results": {"notes": ["The remaining notes are on the crystal's structure and ground state.", "The crystal's relaxation began in space group P1 with 11 atoms in the primitive cell, and ended within 0.03 Å of the higher symmetry of space group I422."]}, "run_times": {"this_property": ["The learned potential PET-OMat, first guess at the structure, which DFT may not use (11 atoms): 16 s on 4 vCPUs (AMD EPYC).", "The learned potential PET-OMat, screening and relaxations of candidate slabs, 3 runs (at most 128 atoms): from 2.6 min (1 face) to 7.1 min (12 faces) on 16 vCPUs (AMD EPYC), summing to 13 min.", "r²SCAN relaxation in a fixed cell, 5 runs (cell with vacuum): from 17 s (33 atoms, 16 k-points, 7 steps) to 29 s (66 atoms, 9 k-points, 6 steps) on 16 vCPUs, summing to 1.9 min.", "r²SCAN single point, 4 runs (cell with vacuum): from 7 s (33 atoms, 16 k-points) to 44 s (66 atoms, 12 k-points) on 16 vCPUs, summing to 78 s.", "r²SCAN single point, 6 runs: from 5 s (11 atoms, 96 k-points) to 19 s (33 atoms, 16 k-points, cell with vacuum) on 4 vCPUs (AMD EPYC), summing to 66 s.", "r²SCAN single point with band energies, 2 runs (cell with vacuum): 37 s (55 atoms, 16 k-points, bands at 26 k-points) and 4.3 min (66 atoms, 12 k-points, bands at 20 k-points) on 16 vCPUs.", "r²SCAN single point with band energies, 2 runs (11 atoms, bands at 1 k-point): 4 s (75 k-points) and 4 s (48 k-points) on 4 vCPUs (AMD EPYC).", "HSE06 single point with band energies (11 atoms, 75 k-points, bands at 2 k-points): 24 s on 16 vCPUs (Intel Xeon).", "HSE06 single point, 2 runs (cell with vacuum): 24 s (44 atoms, 4 k-points) and 64 s (33 atoms, 9 k-points) on 16 vCPUs.", "Together these used 6.1 vCPU-hours.", "These runs were for 3 cuts of its faces together."]}}